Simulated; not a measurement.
{"formula": "CH7N5O3", "space_group": "P-1", "property": "effective masses", "method": {"name": "r²SCAN+rVV10 without spin–orbit coupling or phonons, as the bare bands' conductivity masses, averaged over each edge's carriers at 300 K", "program": "The DFT code and BoltzTraP2 26.3.1"}, "notes": ["A carrier's mass is the harmonic mean over directions.", "The distance to the next band is the least at one k-point, among the states within 0.1 eV of the edge.", "A density-of-states mass gives the effective density of states at 300 K, and can lie under the conductivity mass where a band isn't parabolic.", "Coordinates of k are in the reciprocal axes of the conventional cell.", "The remaining notes are on the crystal's structure and ground state.", "In a crystal of molecules, the gap in r²SCAN+rVV10 was typically 35 to 45% narrower than by G₀W₀ in our tests."], "values": {"electron_mass_mₑ": 5.5, "electron_masses_by_direction_mₑ": {"at 19° from [1−10]": 3.5, "at 13° from the normal to the ab plane": 6.2, "at 29° from [11−1]": 9.8}, "electron_density_of_states_mass_mₑ": 5.3, "effective_density_of_conduction_states_at_300_K_per_cm3": 3e+20, "conduction_bottom_at": "zone-boundary point k = (0.5, −0.5, 0)", "distance_to_the_next_conduction_band_eV": 0.09, "hole_mass_mₑ": 19, "hole_masses_by_direction_mₑ": {"at 10° from [101]": 13, "at 14° from [011]": 21, "at 12° from [110]": 32}, "hole_density_of_states_mass_mₑ": 16, "effective_density_of_valence_states_at_300_K_per_cm3": 1.6e+21, "valence_top_at": "Γ", "distance_to_the_next_valence_band_eV": 0.01}, "structure": {"cell": {"a": 5.97, "b": 6.949, "c": 7.475, "alpha": 101.88, "beta": 111.02, "gamma": 102.3}, "sites": [["C", "2i", 0.0943, 0.3146, 0.063], ["H", "2i", 0.0462, 0.6694, 0.7233], ["H", "2i", 0.1188, 0.9117, 0.2099], ["H", "2i", 0.1264, 0.2844, 0.6625], ["H", "2i", 0.2448, 0.8462, 0.957], ["H", "2i", 0.2855, 0.1379, 0.7656], ["H", "2i", 0.3307, 0.5544, 0.3106], ["H", "2i", 0.4397, 0.5059, 0.1235], ["O", "2i", 0.2419, 0.6835, 0.5229], ["O", "2i", 0.3803, 0.1593, 0.4388], ["O", "2i", 0.4915, 0.9431, 0.7906], ["N", "2i", 0.0459, 0.2065, 0.876], ["N", "2i", 0.083, 0.7286, 0.8697], ["N", "2i", 0.2195, 0.2592, 0.7948], ["N", "2i", 0.3131, 0.4605, 0.1795], ["N", "2i", 0.4517, 0.8228, 0.6246]], "relaxed_in": "r²SCAN+rVV10", "starting_structure": "a measured one from the Crystallography Open Database"}, "ground_state": {"method": "r²SCAN+rVV10", "program": "dft", "energy_above_hull_meV_per_atom": 334, "magnetic_order": "none"}, "notes_on_the_results": {"notes": ["The remaining notes are on the crystal's structure and ground state.", "Its volume ends 7% smaller than in the measured structure from which it began. The calculation leaves out thermal and zero-point expansion."], "on_the_method": {"known_error": "We have no test on crystals of molecules or on bands as narrow as its electrons' and holes', whose masses depend strongly on the functional, and whose real carriers often hop as small polarons."}}, "run_times": {"this_property": ["r²SCAN+rVV10 single point with band energies, 5 runs (32 atoms, 36 k-points): from 5 s (bands at 1 k-point) to 17 s (bands at 320 k-points) on 16 vCPUs (AMD EPYC), summing to 57 s.", "BoltzTraP2, band interpolation and Boltzmann transport (32 atoms, 7 bands, 378 irreducible k-points): 6 s on 4 vCPUs (AMD EPYC).", "Together these used 16 vCPU-minutes."]}}